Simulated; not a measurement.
{"formula": "Sr(SCN)2", "space_group": "C2/c", "property": "dielectric response", "method": {"name": "r²SCAN perturbation theory, at 0 K", "program": "dft", "known_error": "In our tests against measurements, in r²SCAN, electronic permittivities of main-group and closed-shell compounds were typically 4% too high (65 crystals), and static ones under 20 were 4% off (85, mostly measured at room temperature)."}, "notes": ["The indices and the reflectance, at normal incidence, hold well below the gap and above the vibrations, and the polarisability is by Clausius and Mossotti's relation. A single permittivity is a mean over directions, and the single index and the reflectance follow from the mean electronic permittivity. The principal indices are listed lowest first, and the birefringence is their spread.", "Tensors have x along a and y in the plane of a and b, and a Born tensor is that of the atom at its site's listed position, with a row for each direction of the field.", "The listed frequencies are harmonic, at Γ and transverse, with each degenerate set given once. Stability away from Γ wasn't calculated.", "The remaining notes are on the crystal's structure and ground state.", "The gap in r²SCAN is typically 20 to 30% too narrow, by our tests."], "values": {"static_permittivity": 6.4, "electronic_permittivity": 3.24, "ionic_permittivity": 3.16, "refractive_index": 1.8, "principal_refractive_indices": [1.625, 1.836, 1.926], "birefringence": 0.302, "reflectance_below_the_gap": 0.082, "electronic_polarisability_Å3_per_formula_unit": 13.7, "static_permittivity_tensor": [[6.88, 0, -0.19], [0, 6.86, 0], [-0.19, 0, 5.47]], "electronic_permittivity_tensor": [[3.16, 0, -0.33], [0, 3.71, 0], [-0.33, 0, 2.85]], "born_charges_e": [{"site": "Sr", "mean": 2.74, "tensor": [[2.67, 0, -0.2], [0, 3.06, 0], [-0.19, 0, 2.48]]}, {"site": "C", "mean": 0.93, "tensor": [[0.7, 1.1, -0.55], [1.13, 1.67, -0.83], [-0.56, -0.84, 0.41]]}, {"site": "N", "mean": -1.46, "tensor": [[-1.13, -0.83, 0.36], [-0.8, -2.05, 0.31], [0.39, 0.5, -1.22]]}, {"site": "S", "mean": -0.83, "tensor": [[-0.9, 0.23, 0.28], [0.24, -1.15, -0.38], [0.26, -0.37, -0.43]]}], "infrared_active_frequencies_cm-1": [54, 82, 124, 124, 141, 158, 188, 196, 203, 242, 489, 497, 501, 505, 811, 811, 2094, 2099], "permittivity_that_each_adds": [0.39, 0.03, 1.1, 0.0, 0.16, 0.9, 0.04, 0.01, 0.37, 0.06, 0.01, 0.0, 0.02, 0.0, 0.0, 0.0, 0.03, 0.04], "other_optical_frequencies_cm-1": [52, 64, 77, 86, 109, 138, 144, 151, 161, 166, 177, 192, 218, 491, 504, 508, 508, 814, 815, 2085, 2089], "highest_polar_longitudinal_frequency_cm-1": 2133}, "structure": {"cell": {"a": 10.012, "b": 6.613, "c": 8.127, "beta": 90.42}, "sites": [["Sr", "4e", 0, 0.095, 0.25], ["C", "8f", 0.1182, 0.3594, 0.8957], ["N", "8f", 0.0592, 0.2187, 0.9467], ["S", "8f", 0.2012, 0.4502, 0.3228]], "relaxed_in": "r²SCAN", "starting_structure": "a measured one from the Crystallography Open Database"}, "ground_state": {"method": "r²SCAN", "program": "dft", "energy_above_hull_meV_per_atom": 144, "magnetic_order": "none"}, "notes_on_the_results": {"notes": ["Of the 3.16 that the ions add to the mean permittivity, 1.10 comes from the vibration at 124 cm⁻¹ (kinetic energy 48% Sr, 28% N and 14% C), 0.90 from that at 158 cm⁻¹ (51% Sr, 23% S, 15% N and 11% C) and 0.39 from that at 54 cm⁻¹ (67% S and 27% Sr). The polar vibrations' mean frequency, weighted by what each adds and taken over inverse squares, is 109 cm⁻¹.", "The lowest optical vibration's kinetic energy is 76% Sr and 21% S, and the highest one's 61% C and 38% N.", "The structure's symmetry forbids piezoelectricity."]}, "run_times": {"this_property": ["r²SCAN DFPT Γ-point phonons, permittivity and Born charges with their ground state (14 atoms, 45 k-points, further k-points of its own for the field's response): 19 s on 16 vCPUs (AMD EPYC)."]}}